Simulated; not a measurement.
{"fragment": "CH2CHCH", "formula": "C3H4", "covered_by": "Si*, 24 in the cell, or 15.3 a nm²", "face": "IrSi(011)", "about": "Part of a network of reactions for the thermal atomic layer deposition of IrSi on itself. The slab was cut from the crystal at rev-vdW-DF2's lattice (a = 5.556, b = 3.295, c = 6.265 Å), and is 7.4 Å thick, with its lowest 50% of atoms held and Si outermost. In rev-vdW-DF2 it had the lowest surface energy, by only 1 to 3%, of 38 endings of 9 low-index faces that aren't polar, each in its smallest cell, at chemical potentials midway between those of the film's equilibria with its two neighbouring solids. In rev-vdW-DF2's tests of this slab with Cl, CO and an adatom, a finer k-mesh than the energies' moved an energy of adsorption by up to 0.03 eV (1.6%), and more held layers by 0.07 eV (4.1%), where the percentages are of those energies' mean size.", "method": "Plane-wave PAW DFT in our DFT code. rev-vdW-DF2 made the structures and vibrations, from starts that learned potentials proposed, and r²SCAN+rVV10, optB88-vdW and RPBE are single points on those structures. optB88-vdW is close kin to rev-vdW-DF2, so their agreement shows little. RPBE has no dispersion, so it binds large fragments too weakly, to the slab and to each other. A star marks what is adsorbed. Energies are electronic, with no zero-point energy unless they say so. PET-MAD ran with D3 dispersion. The slab is Ir48Si48, with its lowest 48 atoms held, in a cell of 1.57 nm² by 27.5 Å, with a dipole correction. Its k-mesh is 2×2 shifted for structures and 2×2 shifted for energies, which are extrapolated from a Gaussian smearing of 0.2 eV. Each energy had a search for lower electronic states. rev-vdW-DF2's also tested for a magnet, and the other methods have spin only where it found one. In a bond or a structure the slab's atoms are marked (s) and the layer's (l), and z is from the slab's highest atom under the layer alone. Atoms count as bonded within 1.22 times the sum of their covalent radii plus 0.1 Å, and hollows of different stacking aren't told apart. Wavenumbers are with the slab held still, so by the reduced mass the stretch of a bond to one of its atoms is too low, by up to about half where that atom is much the lighter. The layer is held still too, so the stretch of a heavy atom's bond to one of its light atoms can be several times too low. The layer serves as the surface. Its atoms stay near their places in the lowest arrangement found in which all touch the slab, and none of the slab's moves by over about 1.8 Å. Each energy is taken against that layer alone. Whatever the equation names is added to the whole layer. Whether such a layer would form, or last at a process's temperature, isn't tested here.", "the_layer_alone_in_rev-vdW-DF2": {"copies_by_their_bonds": {"Si to 2 Ir and 1 Si": 7, "Si to 1 Si": 7, "Si to 1 Ir and 1 Si": 6, "Si to 1 Ir and 2 Si": 3, "Si to 2 Ir": 1}, "contacts_of_bonding_length_between_copies": {"Si–Si": 36}}, "known_errors": ["Against 9 binding energies of H, O and small molecules on Ru, Rh and Ir, derived from measurements, the mean absolute error was 0.33 eV (29% of the mean size) in rev-vdW-DF2, 0.49 (43%) in r²SCAN+rVV10, 0.33 (29%) in optB88-vdW and 0.29 (25%) in RPBE. In rev-vdW-DF2, all of them were too strong. RPBE's error is mostly that of NH₃ and two alkanes, which it binds too weakly or not at all. In rev-vdW-DF2, 7 differences between them of over 0.2 eV (0.61 on average) were 25% off, and 100% had the right sign. So rev-vdW-DF2 missed our pass mark (0.2 eV and 25%, with differences under 50% off and 85% right in sign). Trends between faces are barely tested. No measured case had a halogen, a precursor or a large ligand, or was on Mo or a compound.", "That check is of clean faces. Among spectators only two values were checked, water's binding among O on Ru and CO's barrier to burning among O on Rh (with 0.44 of a layer, against the measured 0.5), and the mean absolute error was 0.18 eV (20% of the mean size) in rev-vdW-DF2, 0.33 (37%) in r²SCAN+rVV10, 0.18 (21%) in optB88-vdW and 0.27 (30%) in RPBE. These are too few for a pass.", "A lower arrangement may exist. A fragment that is no step's reactant has seldom had such a start.", "Of 161 random states and tops on covered faces, a search twice as long from another seed found one lower by over 0.1 eV for 29 (18%), by 1.12 eV at most, and only a higher one for 25. It found one for 1 of the 2 that had none.", "In 14 random cases with no spin in the narrower cells, VASP's r²SCAN+rVV10 gave the saddles' heights over their two ends within 0.008 eV of this program's on average (1.0% of their mean size), and 0.04 eV at worst."], "search": "The learned potential PET-MAD relaxed 112 starts, and then 64 changes to the lowest. Another learned potential relaxed the lowest again, with more starts. DFT relaxed 5 of the proposed structures.", "reaction": "3 CH4(g) → CH2CHCH* + 4 H2(g)", "its_energy_eV": {"covered": {"rev-vdW-DF2": 2.33, "r²SCAN+rVV10": 2.6, "optB88-vdW": 2.2, "RPBE": 3.11, "range": "0.91 eV, 36% of their mean size (0.40 eV without RPBE)", "signs": "agree"}, "clean": {"rev-vdW-DF2": 2.37, "r²SCAN+rVV10": 2.49, "optB88-vdW": 2.4, "RPBE": 3.4}}, "rise_from_the_clean_face_eV": {"rev-vdW-DF2": -0.04, "r²SCAN+rVV10": 0.11, "optB88-vdW": -0.21, "RPBE": -0.29, "range": "0.40 eV, 246% of their mean size (0.32 eV without RPBE)", "signs": "differ"}, "in_rev-vdW-DF2": {"bonded": "C to 1 Si (×2)", "bonded_on_the_clean_face": "C to 1 Ir and 1 Si; C to 1 Ir; C to 1 Si", "bonds_to_the_slab_Å": {"C1–Si(l)": [1.87], "C5–Si(l)": [1.91]}, "own_bonds_Å": {"C1–H2": 1.1, "C1–C3": 1.34, "C3–H4": 1.1, "C3–C5": 1.49, "C5–H6": 1.1, "C5–H7": 1.11}, "bader_charge_e": -1.29, "bader_charges_e": {"C1": -0.75, "H2": 0.03, "C3": -0.01, "H4": 0.02, "C5": -0.64, "H6": 0.03, "H7": 0.03}, "work_function_eV": {"the_layer_alone": 4.74, "with_it": 4.43}, "structure_Å": "C1 0.00 0.00 4.07; H2 -0.36 -0.95 4.49; C3 0.39 0.96 4.93; H4 0.35 0.75 6.00; C5 0.89 2.31 4.55; H6 1.85 2.52 5.05; H7 0.20 3.10 4.92; Si(l) -0.07 0.01 2.20; Si(l) 1.12 2.60 2.67"}, "doubts": ["Some of these results are doubtful; see the notes after them."], "notes_on_the_results": {"doubts": ["CH2CHCH* moves an atom of the slab or the layer by 0.91 Å, so it doesn't simply lie on the face as that was cut.", "In rev-vdW-DF2 1 of 5 starts of CH2CHCH* didn't stay as they were. The lowest of those moved an atom of the surface by 1.6 Å, 0.40 eV above the given state.", "The layer itself may not last. In rev-vdW-DF2 a structure of it in which a copy rose out of contact with the slab lay 0.23 eV lower, and was set aside."]}, "run_times": ["a search for a fragment's layers with the learned potential PET-MAD (132 atoms): 5,184 s on 16 vCPUs (AMD EPYC).", "anneals by molecular dynamics, and relaxations with a learned potential, and not DFT (120 atoms): 86 s on one shared H100.", "relaxations with a learned potential, and not DFT, 2 runs (120 to 127 atoms): 2 to 24 s each on one shared H100.", "rev-vdW-DF2 relaxation of a slab in our DFT code, 10 runs (120 to 127 atoms): 141 to 339 s each on 16 vCPUs (AMD EPYC, Intel Xeon).", "rev-vdW-DF2 single point on a slab in our DFT code, with a search for lower electronic states, 4 runs (120 to 127 atoms): 59 to 503 s each on 16 vCPUs (AMD EPYC, Intel Xeon).", "a search for a fragment's poses with the learned potential PET-MAD (127 atoms): 781 s on 16 vCPUs (Intel Xeon).", "r²SCAN+rVV10 single point on a slab in our DFT code, with a search for lower electronic states, 2 runs (120 to 127 atoms): 219 to 260 s each on 16 vCPUs (AMD EPYC).", "optB88-vdW single point on a slab in our DFT code, with a search for lower electronic states, 2 runs (120 to 127 atoms): 71 to 119 s each on 16 vCPUs (Intel Xeon).", "RPBE single point on a slab in our DFT code, with a search for lower electronic states, 2 runs (120 to 127 atoms): 37 to 157 s each on 16 vCPUs (AMD EPYC, Intel Xeon).", "rev-vdW-DF2 force constants of an adsorbate by finite differences in our DFT code, 2 runs (127 atoms): 949 to 1,372 s each on 16 vCPUs (Intel Xeon)."]}